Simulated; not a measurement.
{"formula": "MnTaO5", "space_group": "Pnma", "property": "infrared spectrum", "method": {"name": "r²SCAN+U (U = 1.7 eV on Mn), from the harmonic vibrations at Γ and the Born charges, with those charges from Berry phases, and with the electronic permittivity in HSE06", "program": "dft", "known_error": "In our tests of r²SCAN on 200 measured infrared and Raman lines of 41 crystals, half of the frequencies were within 1.6% and nine in ten within 7%, soft ones worst, but no intensity was compared with a measurement; none of those tests was on a magnet."}, "notes": ["In our tests HSE06's electronic permittivity was 5% below the measured one in MnO, and 7 to 25% below PBEsol+U's in four oxides.", "By symmetry, the optical modes are 11Ag + 7B1g + 11B2g + 7B3g, seen in Raman spectra alone; 13B1u + 9B2u + 13B3u, seen in infrared spectra alone; and 10Au, seen in neither.", "Only a few kinds of bond are examined in naming a mode's motion, so it may also stretch others.", "The lines are at their harmonic, transverse frequencies, and a negative one is imaginary. Stability away from Γ wasn't calculated. Intensities are areas, averaged over directions and for a mole of the formula as it's written. A relative one has the largest as 100, and is null where symmetry forbids the line. Brackets give the direction of the field that is absorbed. Only the main shares of the kinetic energy are given.", "The values leave out spin–orbit coupling.", "The remaining notes are on the crystal's structure and ground state.", "In our tests on oxides, the gap in r²SCAN with a U missed measured ones by 0.5 eV on average, and was about as often too wide as too narrow.", "r²SCAN+U can choose the wrong magnetic order, or give one to a crystal that really has none."], "caution": "Some of these results are doubtful; see the notes after them.", "values": {"infrared_active_lines": 35, "strongest_line_cm-1": null, "as_calculated_for_the_unstable_structure": {"strongest_line_cm-1": 731, "its_intensity_km_per_mol": 3155, "total_intensity_km_per_mol": 18219, "highest_polar_longitudinal_frequency_cm-1": 1055, "lines": [{"frequency_cm-1": -54, "symmetry": "Au", "relative_intensity": null, "raman_active": false, "kinetic_energy": "O 92%"}, {"frequency_cm-1": -49, "symmetry": "B2u (∥ b)", "relative_intensity": 1, "raman_active": false, "kinetic_energy": "O 96%", "motion": "turns MnO₄ groups"}, {"frequency_cm-1": 29, "symmetry": "B2g", "relative_intensity": null, "raman_active": true, "kinetic_energy": "O 76%, Ta 22%", "motion": "turns MnO₄ groups"}, {"frequency_cm-1": 43, "symmetry": "Au", "relative_intensity": null, "raman_active": false, "kinetic_energy": "Ta 77%, O 16%"}, {"frequency_cm-1": 53, "symmetry": "B1g", "relative_intensity": null, "raman_active": true, "kinetic_energy": "O 100%", "motion": "turns MnO₄ groups"}, {"frequency_cm-1": 63, "symmetry": "B3u (∥ a)", "relative_intensity": 0, "raman_active": false, "kinetic_energy": "Ta 66%, O 20%"}, {"frequency_cm-1": 70, "symmetry": "Ag", "relative_intensity": null, "raman_active": true, "kinetic_energy": "Ta 78%, Mn 18%"}, {"frequency_cm-1": 88, "symmetry": "B3g", "relative_intensity": null, "raman_active": true, "kinetic_energy": "O 81%, Mn 17%", "motion": "turns MnO₄ groups"}, {"frequency_cm-1": 90, "symmetry": "B1g", "relative_intensity": null, "raman_active": true, "kinetic_energy": "O 77%, Mn 20%"}, {"frequency_cm-1": 104, "symmetry": "B2u (∥ b)", "relative_intensity": 50, "raman_active": false, "kinetic_energy": "O 51%, Ta 39%"}, {"frequency_cm-1": 110, "symmetry": "Au", "relative_intensity": null, "raman_active": false, "kinetic_energy": "O 73%, Ta 15%"}, {"frequency_cm-1": 118, "symmetry": "B3g", "relative_intensity": null, "raman_active": true, "kinetic_energy": "O 95%", "motion": "turns MnO₄ groups"}, {"frequency_cm-1": 122, "symmetry": "Ag", "relative_intensity": null, "raman_active": true, "kinetic_energy": "O 79%, Mn 16%"}, {"frequency_cm-1": 130, "symmetry": "B1u (∥ c)", "relative_intensity": 7, "raman_active": false, "kinetic_energy": "Ta 56%, O 40%"}, {"frequency_cm-1": 142, "symmetry": "Au", "relative_intensity": null, "raman_active": false, "kinetic_energy": "O 95%", "motion": "turns MnO₄ groups"}, {"frequency_cm-1": 152, "symmetry": "B1u (∥ c)", "relative_intensity": 34, "raman_active": false, "kinetic_energy": "O 48%, Ta 44%"}, {"frequency_cm-1": 153, "symmetry": "B2g", "relative_intensity": null, "raman_active": true, "kinetic_energy": "Ta 54%, Mn 26%, O 20%"}, {"frequency_cm-1": 156, "symmetry": "B2u (∥ b)", "relative_intensity": 0, "raman_active": false, "kinetic_energy": "O 99%"}, {"frequency_cm-1": 160, "symmetry": "B3u (∥ a)", "relative_intensity": 31, "raman_active": false, "kinetic_energy": "O 73%, Ta 26%"}, {"frequency_cm-1": 168, "symmetry": "Au", "relative_intensity": null, "raman_active": false, "kinetic_energy": "O 100%"}, {"frequency_cm-1": 174, "symmetry": "B2u (∥ b)", "relative_intensity": 0, "raman_active": false, "kinetic_energy": "O 100%"}, {"frequency_cm-1": 184, "symmetry": "B1u (∥ c)", "relative_intensity": 0, "raman_active": false, "kinetic_energy": "O 72%, Ta 15%"}, {"frequency_cm-1": 185, "symmetry": "B3u (∥ a)", "relative_intensity": 3, "raman_active": false, "kinetic_energy": "O 84%"}, {"frequency_cm-1": 186, "symmetry": "B3g", "relative_intensity": null, "raman_active": true, "kinetic_energy": "O 75%"}, {"frequency_cm-1": 208, "symmetry": "B1g", "relative_intensity": null, "raman_active": true, "kinetic_energy": "Ta 56%, O 42%"}, {"frequency_cm-1": 211, "symmetry": "Ag", "relative_intensity": null, "raman_active": true, "kinetic_energy": "O 82%", "motion": "turns MnO₄ groups"}, {"frequency_cm-1": 214, "symmetry": "B3u (∥ a)", "relative_intensity": 21, "raman_active": false, "kinetic_energy": "O 59%, Ta 28%"}, {"frequency_cm-1": 214, "symmetry": "B2g", "relative_intensity": null, "raman_active": true, "kinetic_energy": "Ta 47%, O 35%, Mn 17%"}, {"frequency_cm-1": 222, "symmetry": "Ag", "relative_intensity": null, "raman_active": true, "kinetic_energy": "Ta 68%, O 23%"}, {"frequency_cm-1": 224, "symmetry": "B3g", "relative_intensity": null, "raman_active": true, "kinetic_energy": "Ta 81%, O 19%"}, {"frequency_cm-1": 225, "symmetry": "B1g", "relative_intensity": null, "raman_active": true, "kinetic_energy": "O 51%, Ta 37%"}, {"frequency_cm-1": 234, "symmetry": "B2u (∥ b)", "relative_intensity": 0, "raman_active": false, "kinetic_energy": "O 99%", "motion": "bends MnO₄ groups"}, {"frequency_cm-1": 246, "symmetry": "B3u (∥ a)", "relative_intensity": 2, "raman_active": false, "kinetic_energy": "O 96%", "motion": "bends MnO₄ groups"}, {"frequency_cm-1": 247, "symmetry": "B1u (∥ c)", "relative_intensity": 9, "raman_active": false, "kinetic_energy": "O 86%"}, {"frequency_cm-1": 254, "symmetry": "Au", "relative_intensity": null, "raman_active": false, "kinetic_energy": "O 100%", "motion": "bends MnO₄ groups"}, {"frequency_cm-1": 257, "symmetry": "B2g", "relative_intensity": null, "raman_active": true, "kinetic_energy": "O 55%, Ta 38%"}, {"frequency_cm-1": 263, "symmetry": "B1u (∥ c)", "relative_intensity": 0, "raman_active": false, "kinetic_energy": "O 96%"}, {"frequency_cm-1": 277, "symmetry": "Ag", "relative_intensity": null, "raman_active": true, "kinetic_energy": "O 53%, Mn 25%, Ta 21%", "motion": "shifts MnO₄ groups"}, {"frequency_cm-1": 301, "symmetry": "B2g", "relative_intensity": null, "raman_active": true, "kinetic_energy": "O 50%, Mn 26%, Ta 24%", "motion": "shifts MnO₄ groups"}, {"frequency_cm-1": 302, "symmetry": "B3u (∥ a)", "relative_intensity": 3, "raman_active": false, "kinetic_energy": "O 81%, Mn 18%"}, {"frequency_cm-1": 305, "symmetry": "Au", "relative_intensity": null, "raman_active": false, "kinetic_energy": "O 86%"}, {"frequency_cm-1": 309, "symmetry": "B3g", "relative_intensity": null, "raman_active": true, "kinetic_energy": "O 97%", "motion": "bends MnO₄ groups"}, {"frequency_cm-1": 310, "symmetry": "B2u (∥ b)", "relative_intensity": 0, "raman_active": false, "kinetic_energy": "O 100%"}, {"frequency_cm-1": 317, "symmetry": "B1u (∥ c)", "relative_intensity": 0, "raman_active": false, "kinetic_energy": "O 64%, Mn 34%"}, {"frequency_cm-1": 323, "symmetry": "Ag", "relative_intensity": null, "raman_active": true, "kinetic_energy": "O 86%", "motion": "bends MnO₄ groups"}, {"frequency_cm-1": 327, "symmetry": "B1g", "relative_intensity": null, "raman_active": true, "kinetic_energy": "O 100%", "motion": "bends MnO₄ groups"}, {"frequency_cm-1": 329, "symmetry": "B2g", "relative_intensity": null, "raman_active": true, "kinetic_energy": "O 89%", "motion": "bends MnO₄ groups"}, {"frequency_cm-1": 356, "symmetry": "B1g", "relative_intensity": null, "raman_active": true, "kinetic_energy": "O 59%, Mn 37%", "motion": "bends MnO₄ groups"}, {"frequency_cm-1": 357, "symmetry": "B3u (∥ a)", "relative_intensity": 0, "raman_active": false, "kinetic_energy": "Mn 50%, O 47%"}, {"frequency_cm-1": 360, "symmetry": "Ag", "relative_intensity": null, "raman_active": true, "kinetic_energy": "O 49%, Mn 40%", "motion": "bends MnO₄ groups"}, {"frequency_cm-1": 361, "symmetry": "B2g", "relative_intensity": null, "raman_active": true, "kinetic_energy": "O 62%, Mn 31%", "motion": "bends MnO₄ groups"}, {"frequency_cm-1": 363, "symmetry": "B3g", "relative_intensity": null, "raman_active": true, "kinetic_energy": "O 62%, Mn 36%", "motion": "bends MnO₄ groups"}, {"frequency_cm-1": 371, "symmetry": "B2u (∥ b)", "relative_intensity": 0, "raman_active": false, "kinetic_energy": "O 58%, Mn 40%", "motion": "bends MnO₄ groups"}, {"frequency_cm-1": 373, "symmetry": "Ag", "relative_intensity": null, "raman_active": true, "kinetic_energy": "O 72%, Mn 27%", "motion": "bends MnO₄ groups"}, {"frequency_cm-1": 374, "symmetry": "Au", "relative_intensity": null, "raman_active": false, "kinetic_energy": "O 69%, Mn 29%", "motion": "bends MnO₄ groups"}, {"frequency_cm-1": 376, "symmetry": "B1u (∥ c)", "relative_intensity": 2, "raman_active": false, "kinetic_energy": "O 54%, Mn 37%", "motion": "bends MnO₄ groups"}, {"frequency_cm-1": 380, "symmetry": "B1u (∥ c)", "relative_intensity": 1, "raman_active": false, "kinetic_energy": "O 98%"}, {"frequency_cm-1": 382, "symmetry": "B3u (∥ a)", "relative_intensity": 0, "raman_active": false, "kinetic_energy": "O 96%"}, {"frequency_cm-1": 395, "symmetry": "B2g", "relative_intensity": null, "raman_active": true, "kinetic_energy": "O 53%, Mn 47%", "motion": "bends MnO₄ groups"}, {"frequency_cm-1": 403, "symmetry": "B3u (∥ a)", "relative_intensity": 5, "raman_active": false, "kinetic_energy": "O 67%, Mn 28%", "motion": "bends MnO₄ groups"}, {"frequency_cm-1": 404, "symmetry": "B1u (∥ c)", "relative_intensity": 1, "raman_active": false, "kinetic_energy": "O 63%, Mn 28%", "motion": "bends MnO₄ groups"}, {"frequency_cm-1": 633, "symmetry": "B2u (∥ b)", "relative_intensity": 93, "raman_active": false, "kinetic_energy": "O 96%", "motion": "stretches Ta–O"}, {"frequency_cm-1": 634, "symmetry": "Au", "relative_intensity": null, "raman_active": false, "kinetic_energy": "O 95%", "motion": "stretches Ta–O"}, {"frequency_cm-1": 690, "symmetry": "B3u (∥ a)", "relative_intensity": 27, "raman_active": false, "kinetic_energy": "O 85%", "motion": "stretches Ta–O"}, {"frequency_cm-1": 690, "symmetry": "B1u (∥ c)", "relative_intensity": 86, "raman_active": false, "kinetic_energy": "O 86%", "motion": "stretches Ta–O"}, {"frequency_cm-1": 723, "symmetry": "Ag", "relative_intensity": null, "raman_active": true, "kinetic_energy": "O 74%, Mn 26%", "motion": "stretches Mn–O antisymmetrically"}, {"frequency_cm-1": 731, "symmetry": "B3u (∥ a)", "relative_intensity": 100, "raman_active": false, "kinetic_energy": "O 75%, Mn 24%", "motion": "stretches Mn–O antisymmetrically"}, {"frequency_cm-1": 749, "symmetry": "B1u (∥ c)", "relative_intensity": 43, "raman_active": false, "kinetic_energy": "O 77%, Mn 23%", "motion": "stretches Mn–O antisymmetrically"}, {"frequency_cm-1": 757, "symmetry": "Au", "relative_intensity": null, "raman_active": false, "kinetic_energy": "O 75%, Mn 24%", "motion": "stretches Mn–O antisymmetrically"}, {"frequency_cm-1": 761, "symmetry": "B2u (∥ b)", "relative_intensity": 59, "raman_active": false, "kinetic_energy": "O 75%, Mn 24%", "motion": "stretches Mn–O antisymmetrically"}, {"frequency_cm-1": 761, "symmetry": "B1g", "relative_intensity": null, "raman_active": true, "kinetic_energy": "O 71%, Mn 28%", "motion": "stretches Mn–O antisymmetrically"}, {"frequency_cm-1": 763, "symmetry": "B2g", "relative_intensity": null, "raman_active": true, "kinetic_energy": "O 76%, Mn 23%", "motion": "stretches Mn–O antisymmetrically"}, {"frequency_cm-1": 764, "symmetry": "B3g", "relative_intensity": null, "raman_active": true, "kinetic_energy": "O 71%, Mn 28%", "motion": "stretches Mn–O antisymmetrically"}, {"frequency_cm-1": 779, "symmetry": "Ag", "relative_intensity": null, "raman_active": true, "kinetic_energy": "O 78%, Mn 22%", "motion": "stretches Mn–O antisymmetrically"}, {"frequency_cm-1": 930, "symmetry": "B1u (∥ c)", "relative_intensity": 0, "raman_active": false, "kinetic_energy": "O 97%", "motion": "stretches Mn–O symmetrically"}, {"frequency_cm-1": 930, "symmetry": "B2g", "relative_intensity": null, "raman_active": true, "kinetic_energy": "O 98%", "motion": "stretches Mn–O symmetrically"}, {"frequency_cm-1": 938, "symmetry": "B3u (∥ a)", "relative_intensity": 0, "raman_active": false, "kinetic_energy": "O 100%", "motion": "stretches Mn–O symmetrically"}, {"frequency_cm-1": 980, "symmetry": "Ag", "relative_intensity": null, "raman_active": true, "kinetic_energy": "O 100%", "motion": "stretches Mn–O symmetrically"}, {"frequency_cm-1": 1012, "symmetry": "B2g", "relative_intensity": null, "raman_active": true, "kinetic_energy": "O 86%", "motion": "stretches Mn–O antisymmetrically"}, {"frequency_cm-1": 1047, "symmetry": "B1u (∥ c)", "relative_intensity": 0, "raman_active": false, "kinetic_energy": "O 94%", "motion": "stretches Ta–O"}, {"frequency_cm-1": 1055, "symmetry": "B3u (∥ a)", "relative_intensity": 0, "raman_active": false, "kinetic_energy": "O 92%", "motion": "stretches Ta–O"}]}}, "structure": {"cell": {"a": 11.726, "b": 5.525, "c": 6.895}, "sites": [["Mn", "4c", 0.1551, 0.25, 0.4708], ["Ta", "4c", 0.4421, 0.25, 0.6613], ["O", "4a", 0, 0, 0], ["O", "4c", 0.0832, 0.25, 0.683], ["O", "4c", 0.2956, 0.25, 0.5239], ["O", "8d", 0.123, 0.5005, 0.3485]], "relaxed_in": "r²SCAN+U (U = 1.7 eV on Mn)", "starting_structure": "a guess, made by putting other elements into another crystal's structure, and relaxing or resizing it with learned potentials"}, "ground_state": {"method": "r²SCAN+U", "program": "dft", "energy_above_hull_meV_per_atom": 223, "magnetic_order": "antiferromagnetic"}, "notes_on_the_results": {"notes": ["The second strongest line, at 633 cm⁻¹, is 93% as strong as the strongest, so a small error could make them change places. No line or strength counts as a value, since the structure is unstable.", "The Born charges, as means over directions and each element's atoms, are 5.06 for Mn, 9.91 for Ta and −2.99 for O. A line's dipole needn't follow from the mean Born charges, since their principal values run from −8.06 to −0.88 for O.", "An imaginary frequency means that in r²SCAN+U the crystal would distort along that vibration. Moving the atoms along the vibration at 54i cm⁻¹ would lower the space group to P2_12_12_1."]}, "run_times": {"this_property": ["r²SCAN+U finite-difference Γ-point phonons with their ground state (28 atoms, 36 k-points, spin-polarised): 18 min on 16 vCPUs (Intel Xeon).", "r²SCAN+U single point with Berry-phase polarisation, 26 runs (28 atoms, 90 k-points, spin-polarised): 19 to 75 s each on 16 vCPUs, summing to 17 min.", "HSE06 single point (28 atoms, 12 k-points, spin-polarised): 4.7 min on 16 vCPUs (Intel Xeon).", "HSE06 DFPT permittivity and Born charges with their ground state (28 atoms, 12 k-points, further k-points of its own for the field's response, spin-polarised): 3.7 min on 32 vCPUs (AMD EPYC).", "Together these used 13 vCPU-hours."]}}